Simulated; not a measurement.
{"formula": "Rb5I4Br", "space_group": "Immm", "property": "effective masses", "method": {"name": "r²SCAN+rVV10 without spin–orbit coupling or phonons, as the bare bands' conductivity masses, averaged over each edge's carriers at 300 K", "program": "The DFT code and BoltzTraP2 26.3.1", "known_error": "In our tests against HSE06 with spin–orbit coupling, r²SCAN's mean masses were 8% off for the electrons of 12 semiconductors and 13% off for the holes of nine, which were mostly too light."}, "notes": ["A carrier's mass is the harmonic mean over directions.", "The distance to the next band is the least at one k-point, among the states within 0.1 eV of the edge.", "Spin–orbit coupling on its heavy atoms can change the masses markedly.", "The remaining notes are on the crystal's structure and ground state.", "The gap of a halide in r²SCAN+rVV10 is typically 25 to 35% too narrow, by our tests.", "With spin–orbit coupling a gap in r²SCAN+rVV10 is usually too narrow, so it needn't be nearer the real one than the gap without."], "values": {"electron_mass_mₑ": 0.36, "electron_masses_by_direction_mₑ": {"along b": 0.35, "along c": 0.35, "along a": 0.36}, "electron_density_of_states_mass_mₑ": 0.35, "effective_density_of_conduction_states_at_300_K_per_cm3": 5.2e+18, "conduction_bottom_at": "Γ", "distance_to_the_next_conduction_band_eV": 0.88, "hole_mass_mₑ": 3.0, "hole_masses_by_direction_mₑ": {"along b": 2.1, "along a": 2.3, "along c": 9.2}, "hole_density_of_states_mass_mₑ": 3.6, "effective_density_of_valence_states_at_300_K_per_cm3": 1.7e+20, "valence_top_at": "Γ", "distance_to_the_next_valence_band_eV": 0.0}, "structure": {"cell": {"a": 5.09, "b": 7.226, "c": 25.522}, "sites": [["Rb", "2a", 0, 0, 0], ["Rb", "4i", 0, 0, 0.2022], ["Rb", "4i", 0, 0, 0.4078], ["I", "4j", 0.5, 0, 0.1001], ["I", "4j", 0.5, 0, 0.3043], ["Br", "2d", 0.5, 0, 0.5]], "relaxed_in": "r²SCAN+rVV10", "starting_structure": "a calculated one from the Alexandria database"}, "ground_state": {"method": "r²SCAN+rVV10", "program": "dft", "energy_above_hull_meV_per_atom": 5, "magnetic_order": "none"}, "run_times": {"this_property": ["r²SCAN+rVV10 single point with band energies, 6 runs (10 atoms, 25 k-points): from 5 s (bands at 35 k-points) to 46 s (bands at 320 k-points) on 16 vCPUs, summing to 1.7 min.", "BoltzTraP2, band interpolation and Boltzmann transport (10 atoms, 10 bands, 256 irreducible k-points): 8 s on 4 vCPUs (AMD EPYC).", "Together these used 28 vCPU-minutes."]}}